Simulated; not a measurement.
{"formula": "LaNb7O19", "space_group": "P321", "property": "effective masses", "method": {"name": "r²SCAN without spin–orbit coupling or phonons, as the bare bands' conductivity masses, averaged over each edge's carriers at 300 K", "program": "The DFT code and BoltzTraP2 26.3.1", "known_error": "We have no test on bands as narrow as its electrons', whose masses depend strongly on the functional, and whose real carriers often hop as small polarons, while in our tests the holes' masses of nine semiconductors were 13% off HSE06's."}, "notes": ["A carrier's mass is the harmonic mean over directions.", "The distance to the next band is the least at one k-point, among the states within 0.1 eV of the edge.", "Values are capped at 50 mₑ. A heavier mass is only rough, and the interpolation's noise can make it far too light.", "The remaining notes are on the crystal's structure and ground state.", "The gap in r²SCAN is typically 20 to 30% too narrow, by our tests."], "values": {"electron_mass_mₑ": 3.2, "electron_masses_by_direction_mₑ": {"in the ab plane": 2.2, "along c": 45}, "electron_density_of_states_mass_mₑ": 5.7, "effective_density_of_conduction_states_at_300_K_per_cm3": 3.4e+20, "conduction_bottom_at": "M", "distance_to_the_next_conduction_band_eV": 0.17, "hole_mass_mₑ": 2.8, "hole_masses_by_direction_mₑ": {"in the ab plane": 1.9, "along c": "over 50"}, "hole_density_of_states_mass_mₑ": 4.3, "effective_density_of_valence_states_at_300_K_per_cm3": 2.2e+20, "valence_top_at": "Γ", "distance_to_the_next_valence_band_eV": 0.0}, "structure": {"cell": {"a": 6.254, "c": 20.111}, "sites": [["La", "2d", "1/3", "2/3", 0.1537], ["Nb", "2d", "1/3", "2/3", 0.8414], ["Nb", "3e", 0.6448, 0, 0], ["Nb", "3f", 0.3591, 0, 0.5], ["Nb", "6g", 0.0004, 0.3591, 0.3124], ["O", "2d", "1/3", "2/3", 0.0226], ["O", "2d", "1/3", "2/3", 0.2854], ["O", "2d", "1/3", "2/3", 0.5111], ["O", "2d", "1/3", "2/3", 0.6821], ["O", "3e", 0.2429, 0, 0], ["O", "3f", 0.7569, 0, 0.5], ["O", "6g", -0.0002, 0.7545, 0.6928], ["O", "6g", 0.0349, 0.4132, 0.4032], ["O", "6g", 0.0537, 0.4287, 0.7908], ["O", "6g", 0.0575, 0.6207, 0.9058]], "relaxed_in": "r²SCAN", "starting_structure": "a measured one from the Crystallography Open Database"}, "ground_state": {"method": "r²SCAN", "program": "dft", "energy_above_hull_meV_per_atom": 0, "magnetic_order": "none"}, "notes_on_the_results": {"notes": ["Holes, whose edge lies at Γ: 1.88 mₑ in the ab plane and over 16000 along c, with a harmonic mean of 2.83. Their density-of-states mass, with all bands and valleys, is 4.29 mₑ. Two bands meet at the edge."]}, "run_times": {"this_property": ["r²SCAN single point with band energies, 6 runs (54 atoms, 36 k-points): from 18 s (bands at 1 k-point) to 8.4 min (bands at 320 k-points) on 16 vCPUs (AMD EPYC), summing to 26 min.", "BoltzTraP2, band interpolation and Boltzmann transport (54 atoms, 13 bands, 243 irreducible k-points): 5 s on 4 vCPUs (AMD EPYC).", "Together these used 7.0 vCPU-hours."]}}